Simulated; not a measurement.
{"material": "YIr on InAlP₂(001)", "family": "metallic compounds on III–V and II–VI semiconductors", "design": {"semiconductor": "InAlP2", "face": "(001)", "contact": "YIr"}, "name": "YIr on InAlP₂(001)", "semiconductor": "InAlP2", "semiconductor_face": "(001)", "contact": "YIr", "contact_structure": "relaxed from COD 1523282", "contact_space_group": "Pm-3m", "spin": "none, so any magnetic order is left out", "terminating_element": null, "segregated_element": null, "method": "Periodic cells of alternating semiconductor and contact, each with two interfaces and its own orientation of the contact, which takes the strain. The learned potential PET-MAD chose each cell's endings and arrangement. Our DFT code then relaxed all but the semiconductor's middle in r²SCAN (PAW, 480 eV). A barrier joins r²SCAN's Fermi level to the bulk's HSE06 band edges through the electrostatic potential in that middle, with spin–orbit coupling in the valence edge. It and the interface energy are means of the cell's two interfaces. The interface energy is against the bulk semiconductor and the strained contact, whose strain energy is the learned potential's, at the chemical potentials given, which are in the middle of any range that is left free, and against the pure element for any added atoms. That with no reservoir has each cell at the potentials that favour it least, of those that the two crystals allow with the difference between the two mixed elements held as given. A relaxation has settled once its forces are under 0.12 eV/Å and the next step promises under 0.03 eV, or once they are under 0.35 eV/Å and two steps have gained under 0.03 eV.", "check_against_measurements": {"summary": "This method failed its comparison with measurements on such contacts. Against 47 published barriers of cleanly laid contacts on III–V crystals, nearly all pure metals and two on an antimony-covered face, it was 0.30 eV off (root mean square), and 0.19 eV too low on average. The difference between two contacts on one crystal was 0.22 eV off, which is worse than the 0.17 eV of predicting none, though the difference between two semiconductors under one metal did beat that. These compounds, the ordered alloys and interface energies are unchecked. So these values are this method's, and aren't known to be a real contact's.", "properties": {}}, "notes": ["every interface is clean and at 0 K; the search lets the outer 3 to 4 Å of each crystal mix, which for a reactive metal can take up most or all of the contact, as that may be only 11 Å thick", "the search is short and can miss the lowest arrangement, and the barriers have no image lowering or band bending", "the k-mesh is shifted to leave out the zone's centre, so states at a band's very edge aren't sampled; a negative barrier means that the Fermi level lies in the band, and its size is rough", "VASP supplied the band edges' small steps from the k-mesh to the true extrema, and the spin–orbit shift", "the two mixed elements' chemical potentials differ as the energies of formation of InP and AlP do, or as nearly as the contact allows", "InAlP₂ is an ordered crystal, which stands for the alloy with equal parts"], "caution": "Some of these results are doubtful; see the notes after them.", "electron_barrier_eV": 0.84, "hole_barrier_eV": 1.39, "hse06_band_gap_eV": 2.23, "interface_energy_J_per_m2": -0.5, "interface_energy_with_no_reservoir_J_per_m2": 0.25, "values_are": "means over the cells", "cells_without_a_result": 0, "barrier_standard_error_eV": 0.12, "barrier_standard_error_is": "from the difference between a cell's two interfaces", "chemical_potentials_against_the_elements_eV": {"In": -0.36, "Al": -1.1, "P": -0.36, "Y": -0.88, "Ir": -0.88}, "cells": [{"contact_face": "(110)", "contact_strains_percent": [1.7, -4.1], "area_angstrom2": 96.6, "formula": "Al24In24Ir28P56Y35", "electron_barrier_eV": 1.01, "hole_barrier_eV": 1.22, "interface_energy_J_per_m2": -0.46, "rough_electron_barriers_at_the_semiconductors_upper_and_lower_faces_from_the_field_in_its_middle_eV": [0.92, 1.1], "k_mesh": [4, 2, 1], "largest_force_eV_per_angstrom": 0.11, "relaxation_settled": true, "thickest_mixed_layer_angstrom": 3.5, "contact_atoms": 63, "contact_atoms_over_3.6_angstrom_from_the_semiconductors": 26, "structure_from_the_learned_potential": {"lattice_angstrom": [[8.024, 0.0, 0.0], [0.0, 12.035, 0.0], [0.403, 2.413, 38.099]], "species": ["Y", "Y", "Y", "Ir", "Y", "Y", "Ir", "Y", "Ir", "Ir", "Ir", "Ir", "P", "P", "P", "Ir", "Y", "Y", "Y", "Y", "Y", "Y", "Ir", "P", "P", "P", "P", "In", "In", "In", "In", "In", "In", "P", "P", "P", "P", "P", "P", "Al", "Al", "Al", "Al", "Al", "Al", "P", "P", "P", "P", "P", "P", "In", "In", "In", "In", "In", "In", "P", "P", "P", "P", "P", "P", "Al", "Al", "Al", "Al", "Al", "Al", "P", "P", "P", "P", "P", "P", "In", "In", "In", "In", "In", "In", "P", "P", "P", "P", "P", "P", "Al", "Al", "Al", "Al", "Al", "Al", "P", "P", "P", "P", "P", "P", "In", "In", "In", "In", "In", "In", "P", "P", "P", "P", "P", "P", "Al", "Al", "Al", "Al", "Al", "P", "Y", "Al", "P", "Ir", "P", "Y", "Ir", "P", "Y", "Y", "P", "Y", "P", "P", "Y", "Y", "Ir", "Y", "Y", "Y", "Y", "Ir", "Ir", "Ir", "Ir", "Ir", "Ir", "Ir", "Ir", "Ir", "Ir", "Ir", "Y", "Y", "Y", "Y", "Y", "Y", "Ir", "Ir", "Ir", "Ir", "Ir", "Ir", "Y", "Y", "Y", "Y", "Y", "Y"], "cartesian_positions_angstrom": [[0.119, 9.618, -15.87], [2.929, 7.754, -15.671], [2.949, 1.527, -15.692], [5.661, 2.404, -15.826], [0.197, 3.59, -15.766], [5.74, 5.901, -15.781], [0.33, 6.759, -15.765], [5.716, 11.756, -15.42], [0.301, 0.637, -15.736], [2.922, 10.671, -15.608], [5.184, 9.077, -14.982], [3.713, 4.15, -15.135], [1.919, 5.402, -14.578], [1.361, 11.418, -14.073], [6.896, 7.852, -14.037], [5.928, 3.828, -13.68], [7.888, 1.746, -12.852], [3.764, 10.102, -12.763], [0.016, 5.733, -12.678], [3.868, 5.703, -12.535], [4.012, 2.113, -12.363], [7.919, 9.749, -12.249], [1.948, 0.06, -11.986], [5.917, 11.963, -11.882], [2.061, 7.935, -11.656], [1.987, 3.965, -11.406], [6.046, 4.04, -11.391], [6.041, 6.402, -9.944], [1.982, 1.74, -9.87], [2.031, 10.389, -9.848], [5.876, 9.622, -9.86], [2.014, 6.034, -9.762], [6.067, 1.906, -9.783], [7.975, 10.034, -8.358], [4.074, 6.053, -8.306], [7.992, 6.057, -8.303], [4.007, 1.995, -8.296], [0.036, 1.985, -8.256], [3.974, 10.035, -8.244], [4.045, 4.023, -7.022], [0.004, 8.062, -7.004], [8.024, 4.03, -7.006], [8.007, 12.004, -6.99], [4.035, 0.012, -6.968], [3.99, 8.029, -6.96], [6.026, -0.003, -5.678], [6.03, 4.013, -5.702], [6.02, 8.029, -5.7], [2.005, -0.008, -5.705], [2.025, 4.015, -5.728], [1.989, 8.024, -5.686], [6.018, 10.03, -4.14], [6.018, 2.006, -4.14], [6.018, 6.018, -4.14], [2.006, 10.03, -4.14], [2.006, 2.006, -4.14], [2.006, 6.018, -4.14], [0.0, 10.03, -2.588], [0.0, 2.006, -2.588], [0.0, 6.018, -2.588], [4.012, 10.03, -2.588], [4.012, 2.006, -2.588], [4.012, 6.018, -2.588], [0.0, 0.0, -1.294], [0.0, 4.012, -1.294], [0.0, 8.024, -1.294], [4.012, 12.035, -1.294], [4.012, 4.012, -1.294], [4.012, 8.024, -1.294], [6.018, 0.0, 0.0], [6.018, 4.012, 0.0], [6.018, 8.024, 0.0], [2.006, 0.0, 0.0], [2.006, 4.012, 0.0], [2.006, 8.024, 0.0], [6.018, 10.03, 1.552], [6.018, 2.006, 1.552], [6.018, 6.018, 1.552], [2.006, 10.03, 1.552], [2.006, 2.006, 1.552], [2.006, 6.018, 1.552], [0.0, 10.03, 3.104], [0.0, 2.006, 3.104], [0.0, 6.018, 3.104], [4.012, 10.03, 3.104], [4.012, 2.006, 3.104], [4.012, 6.018, 3.104], [0.0, 0.0, 4.398], [0.0, 4.012, 4.398], [0.0, 8.024, 4.398], [4.012, 12.035, 4.398], [4.012, 4.012, 4.398], [4.012, 8.024, 4.398], [6.02, 0.017, 5.74], [6.017, 3.938, 5.715], [6.004, 8.101, 5.695], [2.021, 0.037, 5.655], [2.014, 3.913, 5.69], [1.998, 8.097, 5.692], [1.927, 5.998, 7.06], [5.898, 6.038, 7.097], [2.009, 10.147, 7.254], [6.022, 10.068, 7.354], [2.065, 1.934, 7.35], [6.189, 1.983, 7.4], [7.925, 5.763, 8.644], [0.066, 9.842, 8.816], [3.876, 6.05, 8.703], [3.94, 10.112, 8.864], [0.152, 1.63, 8.962], [4.127, 2.104, 8.979], [0.578, 3.756, 9.798], [0.305, 7.737, 9.911], [3.433, 8.015, 10.091], [3.128, 4.122, 9.96], [4.164, 0.062, 10.206], [5.861, 8.363, 10.522], [5.946, 5.709, 10.739], [7.627, 10.08, 11.18], [6.067, 11.832, 11.699], [1.74, 8.567, 11.745], [7.512, 3.731, 11.95], [0.358, 1.086, 12.173], [7.194, 7.904, 12.374], [3.804, 4.744, 12.126], [4.402, 9.691, 12.415], [5.095, 2.467, 12.451], [3.02, 0.345, 12.432], [1.304, 5.811, 12.535], [1.63, 10.59, 12.839], [5.961, 7.961, 14.222], [4.62, 5.644, 14.686], [7.494, 3.9, 14.881], [7.676, 6.716, 14.968], [2.16, 8.157, 14.932], [4.923, 0.176, 14.893], [2.265, 2.171, 14.942], [7.559, 10.263, 14.833], [2.245, 11.245, 15.037], [7.638, 1.077, 15.028], [4.673, 9.477, 15.19], [2.015, 5.133, 15.263], [4.904, 2.951, 15.222], [3.507, 1.041, 17.436], [3.462, 7.081, 17.419], [0.851, 3.048, 17.4], [6.127, 11.107, 17.37], [0.768, 9.084, 17.309], [6.165, 5.056, 17.35], [0.822, 0.071, 17.417], [0.809, 6.081, 17.553], [6.186, 2.022, 17.526], [3.419, 10.129, 17.587], [6.118, 8.001, 17.272], [3.507, 4.08, 17.581], [2.124, 11.083, 19.992], [2.121, 5.024, 20.011], [7.471, 1.076, 19.896], [4.806, 9.088, 19.877], [7.47, 7.12, 19.929], [4.826, 2.975, 20.026], [7.492, 10.019, 19.682], [7.452, 4.037, 19.837], [4.885, 0.012, 20.072], [2.176, 8.026, 19.977], [4.826, 6.071, 19.968], [2.14, 2.006, 19.87]]}, "structure_relaxed_in_r2scan": {"lattice_angstrom": [[8.024, 0.0, 0.0], [0.0, 12.035, 0.0], [0.403, 2.423, 38.069]], "species": ["Y", "Y", "Y", "Ir", "Y", "Y", "Ir", "Y", "Ir", "Ir", "Ir", "Ir", "P", "P", "P", "Ir", "Y", "Y", "Y", "Y", "Y", "Y", "Ir", "P", "P", "P", "P", "In", "In", "In", "In", "In", "In", "P", "P", "P", "P", "P", "P", "Al", "Al", "Al", "Al", "Al", "Al", "P", "P", "P", "P", "P", "P", "In", "In", "In", "In", "In", "In", "P", "P", "P", "P", "P", "P", "Al", "Al", "Al", "Al", "Al", "Al", "P", "P", "P", "P", "P", "P", "In", "In", "In", "In", "In", "In", "P", "P", "P", "P", "P", "P", "Al", "Al", "Al", "Al", "Al", "Al", "P", "P", "P", "P", "P", "P", "In", "In", "In", "In", "In", "In", "P", "P", "P", "P", "P", "P", "Al", "Al", "Al", "Al", "Al", "P", "Y", "Al", "P", "Ir", "P", "Y", "Ir", "P", "Y", "Y", "P", "Y", "P", "P", "Y", "Y", "Ir", "Y", "Y", "Y", "Y", "Ir", "Ir", "Ir", "Ir", "Ir", "Ir", "Ir", "Ir", "Ir", "Ir", "Ir", "Y", "Y", "Y", "Y", "Y", "Y", "Ir", "Ir", "Ir", "Ir", "Ir", "Ir", "Y", "Y", "Y", "Y", "Y", "Y"], "cartesian_positions_angstrom": [[0.162, 9.613, -15.835], [2.954, 7.743, -15.668], [2.953, 1.545, -15.718], [5.654, 2.434, -15.83], [0.217, 3.59, -15.746], [5.733, 5.856, -15.812], [0.32, 6.724, -15.719], [5.712, 11.763, -15.404], [0.315, 0.633, -15.682], [2.931, 10.707, -15.586], [5.188, 9.085, -14.944], [3.739, 4.141, -15.022], [1.926, 5.4, -14.549], [1.372, 11.387, -14.031], [6.891, 7.813, -14.072], [5.987, 3.804, -13.664], [7.92, 1.746, -12.831], [3.789, 10.12, -12.717], [0.02, 5.724, -12.619], [3.886, 5.71, -12.492], [4.0, 2.154, -12.379], [7.864, 9.723, -12.252], [1.932, 0.04, -11.956], [5.897, 12.06, -11.945], [2.06, 7.926, -11.647], [2.003, 4.006, -11.354], [6.073, 4.012, -11.357], [6.041, 6.403, -10.001], [1.99, 1.773, -9.879], [1.999, 10.327, -9.875], [5.852, 9.672, -9.905], [2.022, 6.072, -9.732], [6.052, 1.875, -9.812], [7.957, 10.028, -8.36], [4.093, 6.05, -8.292], [7.974, 6.052, -8.303], [4.012, 1.988, -8.298], [0.026, 1.972, -8.28], [3.956, 10.036, -8.258], [4.04, 4.023, -7.022], [-0.004, 8.052, -7.01], [8.021, 4.027, -7.021], [8.007, 11.995, -7.001], [4.023, 0.003, -6.974], [3.987, 8.027, -6.967], [6.022, -0.004, -5.679], [6.03, 4.012, -5.697], [6.014, 8.031, -5.691], [1.998, -0.003, -5.695], [2.016, 4.011, -5.718], [1.984, 8.026, -5.683], [6.018, 10.03, -4.14], [6.018, 2.006, -4.14], [6.018, 6.018, -4.14], [2.006, 10.03, -4.14], [2.006, 2.006, -4.14], [2.006, 6.018, -4.14], [0.0, 10.03, -2.588], [0.0, 2.006, -2.588], [0.0, 6.018, -2.588], [4.012, 10.03, -2.588], [4.012, 2.006, -2.588], [4.012, 6.018, -2.588], [0.0, 0.0, -1.294], [0.0, 4.012, -1.294], [0.0, 8.024, -1.294], [4.012, 12.035, -1.294], [4.012, 4.012, -1.294], [4.012, 8.024, -1.294], [6.018, 0.0, 0.0], [6.018, 4.012, 0.0], [6.018, 8.024, 0.0], [2.006, 0.0, 0.0], [2.006, 4.012, 0.0], [2.006, 8.024, 0.0], [6.018, 10.03, 1.552], [6.018, 2.006, 1.552], [6.018, 6.018, 1.552], [2.006, 10.03, 1.552], [2.006, 2.006, 1.552], [2.006, 6.018, 1.552], [0.0, 10.03, 3.104], [0.0, 2.006, 3.104], [0.0, 6.018, 3.104], [4.012, 10.03, 3.104], [4.012, 2.006, 3.104], [4.012, 6.018, 3.104], [0.0, 0.0, 4.398], [0.0, 4.012, 4.398], [0.0, 8.024, 4.398], [4.012, 12.035, 4.398], [4.012, 4.012, 4.398], [4.012, 8.024, 4.398], [6.022, 0.026, 5.741], [6.018, 3.945, 5.713], [6.006, 8.088, 5.7], [2.017, 0.038, 5.654], [2.011, 3.918, 5.699], [1.998, 8.109, 5.691], [1.933, 6.013, 7.058], [5.905, 6.027, 7.122], [2.008, 10.156, 7.265], [6.025, 10.067, 7.34], [2.058, 1.922, 7.349], [6.18, 1.994, 7.402], [7.95, 5.775, 8.661], [0.055, 9.845, 8.806], [3.874, 6.087, 8.703], [3.955, 10.149, 8.854], [0.143, 1.642, 8.958], [4.11, 2.12, 8.958], [0.57, 3.758, 9.82], [0.292, 7.747, 9.935], [3.454, 8.067, 10.083], [3.145, 4.148, 9.952], [4.17, 0.094, 10.204], [5.89, 8.405, 10.524], [5.968, 5.752, 10.742], [7.643, 10.106, 11.17], [6.062, 11.837, 11.717], [1.745, 8.578, 11.751], [7.527, 3.75, 11.958], [0.349, 1.08, 12.214], [7.221, 7.914, 12.411], [3.846, 4.765, 12.096], [4.432, 9.691, 12.427], [5.104, 2.472, 12.491], [3.031, 0.399, 12.392], [1.35, 5.797, 12.542], [1.654, 10.594, 12.798], [5.966, 7.968, 14.225], [4.635, 5.636, 14.702], [7.508, 3.91, 14.898], [7.628, 6.681, 14.987], [2.118, 8.127, 14.967], [4.914, 0.154, 14.916], [2.281, 2.162, 14.967], [7.564, 10.248, 14.84], [2.239, 11.242, 14.98], [7.647, 1.066, 15.024], [4.639, 9.431, 15.184], [2.028, 5.107, 15.264], [4.922, 2.937, 15.239], [3.518, 1.036, 17.447], [3.452, 7.105, 17.421], [0.852, 3.027, 17.41], [6.134, 11.079, 17.358], [0.764, 9.066, 17.358], [6.169, 5.029, 17.375], [0.831, 0.056, 17.412], [0.81, 6.068, 17.541], [6.194, 2.001, 17.522], [3.414, 10.123, 17.581], [6.123, 7.988, 17.263], [3.506, 4.065, 17.578], [2.112, 11.06, 19.983], [2.11, 5.026, 19.98], [7.467, 1.054, 19.92], [4.796, 9.071, 19.88], [7.473, 7.104, 19.906], [4.829, 2.968, 20.007], [7.477, 10.029, 19.708], [7.458, 4.027, 19.841], [4.873, 0.018, 20.058], [2.169, 8.025, 19.971], [4.82, 6.067, 19.918], [2.136, 1.99, 19.876]]}}, {"contact_face": "(110)", "contact_strains_percent": [3.3, -5.6], "area_angstrom2": 80.5, "formula": "Al20In20Ir25P46Y30", "electron_barrier_eV": 0.86, "hole_barrier_eV": 1.37, "interface_energy_J_per_m2": -0.5, "rough_electron_barriers_at_the_semiconductors_upper_and_lower_faces_from_the_field_in_its_middle_eV": [0.51, 1.21], "k_mesh": [6, 2, 1], "largest_force_eV_per_angstrom": 0.072, "relaxation_settled": true, "thickest_mixed_layer_angstrom": 3.4, "contact_atoms": 55, "contact_atoms_over_3.6_angstrom_from_the_semiconductors": 24, "structure_from_the_learned_potential": {"lattice_angstrom": [[4.012, 4.012, 0.0], [-12.035, 8.024, 0.0], [3.538, -1.575, 38.397]], "species": ["Y", "Ir", "Y", "Y", "Ir", "Y", "Y", "Ir", "Ir", "Ir", "P", "Ir", "Ir", "Ir", "P", "Y", "Y", "Y", "Y", "Y", "Ir", "P", "P", "P", "P", "In", "In", "In", "In", "In", "P", "P", "P", "P", "P", "Al", "Al", "Al", "Al", "Al", "P", "P", "P", "P", "P", "In", "In", "In", "In", "In", "P", "P", "P", "P", "P", "Al", "Al", "Al", "Al", "Al", "P", "P", "P", "P", "P", "In", "In", "In", "In", "In", "P", "P", "P", "P", "P", "Al", "Al", "Al", "Al", "Al", "P", "P", "P", "P", "P", "In", "In", "In", "In", "In", "P", "P", "P", "P", "P", "Al", "Al", "Al", "Al", "Al", "Y", "P", "Ir", "P", "Y", "P", "Y", "Y", "Y", "P", "Ir", "Ir", "Ir", "Y", "P", "Y", "Y", "Y", "Y", "Ir", "Ir", "Ir", "Ir", "Ir", "Ir", "Ir", "Y", "Y", "Y", "Y", "Y", "Ir", "Ir", "Ir", "Ir", "Ir", "Y", "Y", "Y", "Y", "Y"], "cartesian_positions_angstrom": [[2.783, 3.196, -16.021], [-1.863, 6.606, -16.018], [-6.164, 10.019, -16.173], [-6.806, 5.831, -16.119], [-2.475, 1.896, -16.028], [-0.482, 3.921, -15.927], [-3.812, 4.548, -15.855], [0.786, 1.185, -16.039], [-8.534, 8.292, -15.315], [-4.458, 7.573, -15.309], [-6.501, 7.948, -14.168], [-2.248, 8.007, -13.864], [-2.301, 3.404, -13.792], [1.643, 4.47, -13.779], [-10.547, 8.035, -14.126], [-8.342, 10.066, -12.95], [-0.014, 2.15, -12.883], [-0.616, 5.939, -13.001], [-8.481, 5.798, -12.908], [-4.487, 6.095, -12.698], [-6.627, 8.05, -11.851], [2.195, 4.016, -11.528], [-2.34, 8.153, -11.55], [-8.935, 7.959, -11.15], [-2.302, 3.988, -11.524], [-6.168, 6.325, -9.843], [-5.956, 9.755, -9.875], [-9.9, 9.98, -9.816], [-2.092, 6.084, -9.904], [-2.05, 2.001, -9.868], [0.021, 2.002, -8.365], [-4.076, 6.027, -8.327], [-0.057, 6.017, -8.338], [-7.937, 10.099, -8.239], [-8.049, 5.981, -8.187], [-0.002, 4.009, -7.03], [-4.018, 4.023, -7.027], [-8.032, 8.042, -6.984], [0.014, 0.036, -6.972], [-3.994, 7.999, -6.953], [-10.027, 8.043, -5.678], [-1.978, 8.01, -5.685], [-6.019, 8.015, -5.684], [1.995, 4.025, -5.711], [-2.005, 4.003, -5.725], [-6.018, 10.03, -4.14], [-2.006, 6.018, -4.14], [-6.018, 6.018, -4.14], [2.006, 2.006, -4.14], [-2.006, 2.006, -4.14], [-8.024, 6.018, -2.588], [0.0, 6.018, -2.588], [-4.012, 6.018, -2.588], [-8.024, 10.03, -2.588], [0.0, 2.006, -2.588], [-8.024, 8.024, -1.294], [-4.012, 4.012, -1.294], [-4.012, 8.024, -1.294], [0.0, 0.0, -1.294], [0.0, 4.012, -1.294], [-10.03, 8.024, 0.0], [-2.006, 8.024, 0.0], [-6.018, 8.024, 0.0], [2.006, 4.012, 0.0], [-2.006, 4.012, 0.0], [-6.018, 10.03, 1.552], [-2.006, 6.018, 1.552], [-6.018, 6.018, 1.552], [2.006, 2.006, 1.552], [-2.006, 2.006, 1.552], [-8.024, 6.018, 3.104], [0.0, 6.018, 3.104], [-4.012, 6.018, 3.104], [-8.024, 10.03, 3.104], [0.0, 2.006, 3.104], [-8.024, 8.024, 4.398], [-4.012, 4.012, 4.398], [-4.012, 8.024, 4.398], [0.0, 0.0, 4.398], [0.0, 4.012, 4.398], [-10.02, 8.063, 5.747], [-2.012, 8.007, 5.692], [-6.033, 8.103, 5.649], [2.022, 3.98, 5.722], [-2.007, 3.898, 5.722], [-6.121, 6.088, 7.097], [-1.998, 5.939, 7.168], [-6.024, 10.052, 7.25], [-1.89, 1.902, 7.359], [1.925, 2.035, 7.353], [-4.136, 6.115, 8.609], [-0.002, 5.832, 8.809], [-7.991, 10.073, 8.847], [-8.013, 5.999, 8.831], [0.029, 2.146, 9.062], [-4.351, 3.98, 9.665], [-3.231, 7.956, 9.818], [-11.818, 8.101, 10.1], [-7.965, 8.052, 10.053], [-1.731, 5.212, 10.53], [-3.045, 2.37, 11.675], [-9.825, 8.127, 11.617], [-1.826, 7.525, 11.695], [-6.179, 7.936, 11.66], [-4.312, 5.927, 11.852], [2.711, 4.24, 11.986], [0.498, 2.534, 12.243], [-8.062, 5.759, 12.254], [-7.681, 10.079, 12.54], [-1.588, 4.462, 12.959], [-3.876, 3.919, 13.83], [-6.202, 4.738, 14.039], [-1.549, 3.06, 14.918], [-6.135, 7.539, 14.822], [0.881, 2.511, 14.965], [3.156, 4.288, 14.954], [-9.511, 8.153, 14.952], [0.176, 5.371, 15.086], [-2.939, 6.32, 15.045], [-4.238, 9.615, 15.156], [-7.352, 10.024, 15.221], [-11.087, 8.32, 17.486], [-7.775, 7.634, 17.412], [1.794, 5.129, 17.497], [-1.361, 5.91, 17.421], [-4.546, 6.893, 17.368], [-9.059, 10.317, 17.591], [-5.784, 9.643, 17.588], [-0.186, 3.066, 17.574], [-3.369, 3.87, 17.316], [-6.502, 4.893, 17.312], [-7.391, 9.946, 20.02], [-4.076, 9.178, 19.842], [1.366, 2.734, 20.037], [-1.872, 3.55, 19.877], [-4.964, 4.343, 19.81], [-9.398, 7.969, 19.935], [-6.109, 7.162, 20.023], [-0.63, 0.71, 19.982], [0.134, 5.544, 20.065], [-2.991, 6.377, 19.656]]}, "structure_relaxed_in_r2scan": {"lattice_angstrom": [[4.012, 4.012, 0.0], [-12.035, 8.024, 0.0], [3.526, -1.557, 38.412]], "species": ["Y", "Ir", "Y", "Y", "Ir", "Y", "Y", "Ir", "Ir", "Ir", "P", "Ir", "Ir", "Ir", "P", "Y", "Y", "Y", "Y", "Y", "Ir", "P", "P", "P", "P", "In", "In", "In", "In", "In", "P", "P", "P", "P", "P", "Al", "Al", "Al", "Al", "Al", "P", "P", "P", "P", "P", "In", "In", "In", "In", "In", "P", "P", "P", "P", "P", "Al", "Al", "Al", "Al", "Al", "P", "P", "P", "P", "P", "In", "In", "In", "In", "In", "P", "P", "P", "P", "P", "Al", "Al", "Al", "Al", "Al", "P", "P", "P", "P", "P", "In", "In", "In", "In", "In", "P", "P", "P", "P", "P", "Al", "Al", "Al", "Al", "Al", "Y", "P", "Ir", "P", "Y", "P", "Y", "Y", "Y", "P", "Ir", "Ir", "Ir", "Y", "P", "Y", "Y", "Y", "Y", "Ir", "Ir", "Ir", "Ir", "Ir", "Ir", "Ir", "Y", "Y", "Y", "Y", "Y", "Ir", "Ir", "Ir", "Ir", "Ir", "Y", "Y", "Y", "Y", "Y"], "cartesian_positions_angstrom": [[2.839, 3.194, -15.997], [-1.917, 6.568, -15.971], [-6.08, 9.995, -16.108], [-6.752, 5.848, -16.077], [-2.459, 1.859, -16.004], [-0.458, 3.889, -15.887], [-3.808, 4.49, -15.835], [0.879, 1.169, -16.011], [-8.451, 8.294, -15.34], [-4.386, 7.582, -15.198], [-6.46, 7.946, -14.112], [-2.222, 7.976, -13.818], [-2.256, 3.332, -13.767], [1.638, 4.459, -13.76], [-10.46, 8.006, -14.11], [-8.306, 10.052, -12.909], [0.05, 2.127, -12.881], [-0.577, 5.922, -12.937], [-8.404, 5.742, -12.838], [-4.509, 6.082, -12.651], [-6.586, 8.038, -11.846], [2.249, 4.006, -11.527], [-2.303, 8.101, -11.493], [-8.997, 7.962, -11.195], [-2.228, 4.002, -11.509], [-6.193, 6.317, -9.829], [-6.002, 9.768, -9.874], [-9.914, 9.958, -9.804], [-2.084, 6.054, -9.862], [-2.034, 1.992, -9.877], [0.016, 2.002, -8.344], [-4.089, 6.02, -8.316], [-0.035, 6.011, -8.324], [-7.96, 10.083, -8.22], [-8.081, 5.978, -8.189], [-0.006, 4.006, -7.018], [-4.025, 4.014, -7.02], [-8.045, 8.03, -6.977], [0.003, 0.033, -6.969], [-4.004, 7.992, -6.956], [-10.038, 8.04, -5.668], [-1.991, 8.012, -5.68], [-6.028, 8.016, -5.675], [1.992, 4.023, -5.698], [-2.012, 4.007, -5.714], [-6.018, 10.03, -4.14], [-2.006, 6.018, -4.14], [-6.018, 6.018, -4.14], [2.006, 2.006, -4.14], [-2.006, 2.006, -4.14], [-8.024, 6.018, -2.588], [0.0, 6.018, -2.588], [-4.012, 6.018, -2.588], [-8.024, 10.03, -2.588], [0.0, 2.006, -2.588], [-8.024, 8.024, -1.294], [-4.012, 4.012, -1.294], [-4.012, 8.024, -1.294], [0.0, 0.0, -1.294], [0.0, 4.012, -1.294], [-10.03, 8.024, 0.0], [-2.006, 8.024, 0.0], [-6.018, 8.024, 0.0], [2.006, 4.012, 0.0], [-2.006, 4.012, 0.0], [-6.018, 10.03, 1.552], [-2.006, 6.018, 1.552], [-6.018, 6.018, 1.552], [2.006, 2.006, 1.552], [-2.006, 2.006, 1.552], [-8.024, 6.018, 3.104], [0.0, 6.018, 3.104], [-4.012, 6.018, 3.104], [-8.024, 10.03, 3.104], [0.0, 2.006, 3.104], [-8.024, 8.024, 4.398], [-4.012, 4.012, 4.398], [-4.012, 8.024, 4.398], [0.0, 0.0, 4.398], [0.0, 4.012, 4.398], [-10.024, 8.071, 5.74], [-2.013, 8.024, 5.68], [-6.032, 8.107, 5.645], [2.017, 3.99, 5.716], [-2.002, 3.91, 5.726], [-6.128, 6.098, 7.109], [-1.988, 5.967, 7.164], [-6.029, 10.056, 7.255], [-1.9, 1.904, 7.369], [1.929, 2.045, 7.357], [-4.119, 6.129, 8.59], [-0.02, 5.897, 8.828], [-7.997, 10.073, 8.85], [-8.018, 6.007, 8.826], [0.027, 2.13, 9.056], [-4.335, 4.05, 9.706], [-3.344, 7.963, 9.868], [-11.808, 8.085, 10.104], [-7.938, 8.05, 10.048], [-1.805, 5.278, 10.498], [-2.989, 2.332, 11.589], [-9.789, 8.106, 11.619], [-1.824, 7.533, 11.663], [-6.143, 7.97, 11.581], [-4.349, 5.964, 11.952], [2.737, 4.196, 11.977], [0.572, 2.457, 12.254], [-7.995, 5.738, 12.304], [-7.64, 10.056, 12.54], [-1.476, 4.365, 12.897], [-3.756, 3.807, 13.697], [-6.057, 4.787, 14.02], [-1.498, 3.028, 14.897], [-6.114, 7.536, 14.911], [0.924, 2.53, 14.96], [3.196, 4.304, 14.971], [-9.504, 8.085, 14.996], [0.206, 5.337, 15.075], [-2.928, 6.31, 15.004], [-4.178, 9.583, 15.166], [-7.38, 10.003, 15.237], [-11.081, 8.276, 17.545], [-7.754, 7.637, 17.474], [1.793, 5.081, 17.538], [-1.369, 5.93, 17.4], [-4.508, 6.854, 17.376], [-9.073, 10.295, 17.605], [-5.757, 9.639, 17.622], [-0.19, 3.035, 17.579], [-3.358, 3.858, 17.353], [-6.504, 4.882, 17.363], [-7.353, 9.952, 20.041], [-4.077, 9.158, 19.924], [1.342, 2.706, 20.092], [-1.873, 3.535, 19.931], [-4.936, 4.337, 19.844], [-9.372, 7.982, 20.002], [-6.108, 7.144, 20.043], [-0.637, 0.672, 20.036], [0.131, 5.532, 20.099], [-2.981, 6.374, 19.704]]}}, {"contact_face": "(110)", "contact_strains_percent": [1.7, -4.1], "area_angstrom2": 96.6, "formula": "Al24In24Ir28P56Y34", "electron_barrier_eV": 0.83, "hole_barrier_eV": 1.4, "interface_energy_J_per_m2": -0.44, "rough_electron_barriers_at_the_semiconductors_upper_and_lower_faces_from_the_field_in_its_middle_eV": [0.61, 1.05], "k_mesh": [6, 2, 1], "largest_force_eV_per_angstrom": 0.107, "relaxation_settled": true, "thickest_mixed_layer_angstrom": 2.7, "contact_atoms": 62, "contact_atoms_over_3.6_angstrom_from_the_semiconductors": 28, "structure_from_the_learned_potential": {"lattice_angstrom": [[4.012, 4.012, 0.0], [-12.035, 12.035, 0.0], [7.687, -3.925, 37.805]], "species": ["Ir", "Y", "Y", "Y", "Y", "Y", "Y", "Ir", "Ir", "Ir", "Ir", "Ir", "P", "P", "P", "Ir", "P", "Ir", "Y", "Y", "Y", "Y", "Y", "P", "Y", "P", "P", "P", "In", "In", "In", "In", "In", "In", "P", "P", "P", "P", "P", "P", "Al", "Al", "Al", "Al", "Al", "Al", "P", "P", "P", "P", "P", "P", "In", "In", "In", "In", "In", "In", "P", "P", "P", "P", "P", "P", "Al", "Al", "Al", "Al", "Al", "Al", "P", "P", "P", "P", "P", "P", "In", "In", "In", "In", "In", "In", "P", "P", "P", "P", "P", "P", "Al", "Al", "Al", "Al", "Al", "Al", "P", "P", "P", "P", "P", "P", "In", "In", "In", "In", "In", "In", "P", "P", "P", "P", "P", "P", "Al", "Al", "Al", "Al", "Al", "Al", "P", "P", "P", "P", "Y", "Ir", "Y", "Y", "Ir", "Y", "P", "P", "Ir", "Ir", "Y", "Y", "Y", "Y", "Ir", "Y", "Y", "Ir", "Ir", "Ir", "Ir", "Ir", "Ir", "Ir", "Ir", "Ir", "Y", "Y", "Y", "Y", "Y", "Y", "Ir", "Ir", "Ir", "Ir", "Ir", "Ir", "Y", "Y", "Y", "Y", "Y", "Y"], "cartesian_positions_angstrom": [[1.165, 5.267, -16.198], [-0.2, 8.065, -16.089], [-6.288, 14.169, -15.864], [-7.187, 8.896, -15.729], [-0.861, 3.135, -16.0], [2.293, 2.288, -15.862], [-3.887, 7.913, -15.758], [-1.977, 5.782, -16.215], [-5.107, 10.762, -15.606], [-6.167, 6.111, -15.053], [-7.891, 11.844, -14.997], [-0.106, 0.41, -14.963], [-0.425, 5.6, -14.486], [-9.99, 12.208, -13.869], [-5.859, 12.162, -13.92], [1.444, 4.394, -13.715], [-5.978, 7.884, -13.399], [-1.716, 7.365, -13.745], [-4.032, 9.922, -12.907], [-4.128, 5.821, -12.805], [-8.024, 14.237, -12.803], [-8.152, 10.162, -12.623], [0.164, 2.107, -12.624], [-5.966, 11.891, -11.688], [0.012, 6.005, -11.79], [-2.215, 8.019, -11.545], [2.247, 4.063, -11.505], [-1.998, 3.989, -11.36], [-10.05, 10.488, -9.977], [-9.922, 13.712, -9.937], [-6.081, 6.413, -9.939], [-6.022, 9.481, -9.908], [-2.245, 6.046, -9.683], [-1.802, 2.028, -9.616], [-8.04, 10.044, -8.386], [-0.021, 6.015, -8.344], [-4.05, 10.03, -8.342], [-7.969, 14.06, -8.314], [0.192, 2.004, -8.198], [-4.187, 6.027, -8.193], [-7.967, 12.029, -7.039], [-4.063, 12.06, -7.046], [-0.027, 8.007, -6.975], [0.029, 4.033, -6.971], [-7.981, 16.016, -6.951], [-4.035, 8.077, -6.964], [-6.013, 12.033, -5.696], [-9.973, 12.03, -5.703], [-2.019, 8.012, -5.689], [-6.062, 8.033, -5.716], [2.028, 4.025, -5.69], [-2.004, 4.01, -5.719], [-6.018, 10.03, -4.14], [-6.018, 14.041, -4.14], [-2.006, 6.018, -4.14], [-2.006, 10.03, -4.14], [-10.03, 14.041, -4.14], [2.006, 6.018, -4.14], [-4.012, 10.03, -2.588], [-8.024, 10.03, -2.588], [0.0, 6.018, -2.588], [-4.012, 6.018, -2.588], [-8.024, 14.041, -2.588], [0.0, 2.006, -2.588], [-4.012, 12.035, -1.294], [-8.024, 12.035, -1.294], [0.0, 8.024, -1.294], [-4.012, 8.024, -1.294], [0.0, 0.0, -1.294], [0.0, 4.012, -1.294], [-6.018, 12.035, 0.0], [-10.03, 12.035, 0.0], [-2.006, 8.024, 0.0], [-6.018, 8.024, 0.0], [2.006, 4.012, 0.0], [-2.006, 4.012, 0.0], [-6.018, 10.03, 1.552], [-6.018, 14.041, 1.552], [-2.006, 6.018, 1.552], [-2.006, 10.03, 1.552], [-10.03, 14.041, 1.552], [2.006, 6.018, 1.552], [-4.012, 10.03, 3.104], [-8.024, 10.03, 3.104], [0.0, 6.018, 3.104], [-4.012, 6.018, 3.104], [-8.024, 14.041, 3.104], [0.0, 2.006, 3.104], [-4.012, 12.035, 4.398], [-8.024, 12.035, 4.398], [0.0, 8.024, 4.398], [-4.012, 8.024, 4.398], [0.0, 0.0, 4.398], [0.0, 4.012, 4.398], [-6.014, 12.102, 5.718], [-10.013, 11.991, 5.703], [-2.005, 7.978, 5.715], [-6.015, 8.077, 5.707], [2.004, 3.969, 5.714], [-2.026, 3.994, 5.679], [-2.02, 10.041, 7.157], [1.866, 6.005, 7.211], [-1.952, 5.948, 7.262], [-6.029, 10.112, 7.24], [-9.9, 13.977, 7.25], [-6.138, 14.07, 7.344], [-0.023, 1.854, 8.549], [-4.038, 5.946, 8.723], [-3.971, 10.177, 8.784], [-8.046, 10.244, 8.822], [-0.044, 5.736, 8.932], [-8.048, 14.113, 9.067], [-4.014, 8.044, 9.838], [-0.149, 7.867, 9.9], [-7.847, 8.297, 10.043], [3.026, 4.595, 10.266], [0.317, 3.268, 10.345], [-7.789, 12.055, 10.376], [-2.121, 7.958, 11.389], [-5.849, 8.131, 11.38], [-2.516, 3.903, 11.64], [-5.712, 12.26, 11.59], [-6.784, 14.868, 11.538], [1.946, 3.624, 12.154], [-0.262, 5.622, 12.214], [-3.882, 10.219, 12.072], [-1.054, 2.203, 12.189], [-4.133, 5.984, 12.173], [1.214, 1.438, 12.269], [-8.372, 11.883, 12.814], [-6.31, 11.208, 13.711], [-10.461, 12.05, 14.224], [-2.783, 3.59, 14.576], [-2.161, 8.048, 14.531], [-5.586, 8.518, 14.4], [-8.843, 9.46, 14.28], [2.396, 4.846, 14.637], [0.363, 2.914, 14.662], [-8.477, 14.213, 14.422], [-3.589, 10.592, 14.677], [-0.765, 5.582, 14.905], [-4.196, 6.071, 14.849], [-6.602, 13.897, 16.698], [-7.229, 9.154, 16.768], [2.077, 2.501, 16.995], [-0.534, 7.819, 17.104], [-1.214, 3.146, 17.178], [-3.856, 8.465, 16.964], [-8.58, 11.842, 16.768], [-5.272, 11.162, 16.808], [0.098, 0.505, 16.973], [-2.536, 5.773, 17.194], [0.817, 5.167, 17.232], [-5.903, 6.481, 17.07], [-6.84, 11.567, 19.292], [-3.514, 10.918, 19.433], [-10.219, 12.162, 19.349], [-0.952, 5.477, 19.584], [2.383, 4.799, 19.639], [-4.252, 6.195, 19.547], [-8.838, 9.554, 19.17], [-5.459, 8.867, 19.385], [-8.202, 14.183, 19.194], [-2.943, 3.48, 19.772], [0.473, 2.658, 19.724], [-2.206, 8.2, 19.389]]}, "structure_relaxed_in_r2scan": {"lattice_angstrom": [[4.012, 4.012, 0.0], [-12.035, 12.035, 0.0], [7.553, -3.876, 37.782]], "species": ["Ir", "Y", "Y", "Y", "Y", "Y", "Y", "Ir", "Ir", "Ir", "Ir", "Ir", "P", "P", "P", "Ir", "P", "Ir", "Y", "Y", "Y", "Y", "Y", "P", "Y", "P", "P", "P", "In", "In", "In", "In", "In", "In", "P", "P", "P", "P", "P", "P", "Al", "Al", "Al", "Al", "Al", "Al", "P", "P", "P", "P", "P", "P", "In", "In", "In", "In", "In", "In", "P", "P", "P", "P", "P", "P", "Al", "Al", "Al", "Al", "Al", "Al", "P", "P", "P", "P", "P", "P", "In", "In", "In", "In", "In", "In", "P", "P", "P", "P", "P", "P", "Al", "Al", "Al", "Al", "Al", "Al", "P", "P", "P", "P", "P", "P", "In", "In", "In", "In", "In", "In", "P", "P", "P", "P", "P", "P", "Al", "Al", "Al", "Al", "Al", "Al", "P", "P", "P", "P", "Y", "Ir", "Y", "Y", "Ir", "Y", "P", "P", "Ir", "Ir", "Y", "Y", "Y", "Y", "Ir", "Y", "Y", "Ir", "Ir", "Ir", "Ir", "Ir", "Ir", "Ir", "Ir", "Ir", "Y", "Y", "Y", "Y", "Y", "Y", "Ir", "Ir", "Ir", "Ir", "Ir", "Ir", "Y", "Y", "Y", "Y", "Y", "Y"], "cartesian_positions_angstrom": [[1.281, 5.312, -16.103], [-0.142, 8.082, -16.072], [-6.223, 14.014, -15.783], [-6.934, 9.028, -15.672], [-0.766, 3.193, -15.98], [2.328, 2.26, -15.811], [-3.823, 7.908, -15.771], [-1.922, 5.815, -16.148], [-4.96, 11.049, -15.614], [-6.135, 6.115, -14.997], [-7.968, 11.808, -15.063], [-0.111, 0.414, -14.948], [-0.348, 5.646, -14.429], [-10.032, 12.119, -13.855], [-6.04, 12.01, -13.829], [1.476, 4.35, -13.686], [-5.94, 7.904, -13.327], [-1.679, 7.412, -13.758], [-3.979, 9.896, -12.954], [-4.078, 5.854, -12.774], [-8.046, 14.197, -12.716], [-8.223, 10.053, -12.576], [0.18, 2.035, -12.59], [-6.005, 11.708, -11.625], [-0.006, 5.978, -11.719], [-2.194, 8.039, -11.534], [2.267, 4.103, -11.447], [-2.033, 4.015, -11.376], [-10.111, 10.448, -10.014], [-9.894, 13.741, -9.948], [-6.132, 6.397, -9.91], [-6.034, 9.384, -9.892], [-2.273, 6.071, -9.666], [-1.792, 2.041, -9.615], [-8.072, 10.035, -8.408], [-0.03, 6.015, -8.35], [-4.089, 10.0, -8.315], [-7.973, 14.069, -8.28], [0.206, 2.006, -8.198], [-4.216, 6.017, -8.176], [-7.975, 12.02, -7.053], [-4.097, 12.056, -7.061], [-0.033, 7.995, -6.974], [0.022, 4.028, -6.978], [-7.989, 16.02, -6.947], [-4.057, 8.059, -6.946], [-6.029, 12.032, -5.683], [-9.977, 12.032, -5.691], [-2.03, 8.012, -5.679], [-6.09, 8.028, -5.7], [2.018, 4.028, -5.68], [-2.011, 4.01, -5.708], [-6.018, 10.03, -4.14], [-6.018, 14.041, -4.14], [-2.006, 6.018, -4.14], [-2.006, 10.03, -4.14], [-10.03, 14.041, -4.14], [2.006, 6.018, -4.14], [-4.012, 10.03, -2.588], [-8.024, 10.03, -2.588], [0.0, 6.018, -2.588], [-4.012, 6.018, -2.588], [-8.024, 14.041, -2.588], [0.0, 2.006, -2.588], [-4.012, 12.035, -1.294], [-8.024, 12.035, -1.294], [0.0, 8.024, -1.294], [-4.012, 8.024, -1.294], [0.0, 0.0, -1.294], [0.0, 4.012, -1.294], [-6.018, 12.035, 0.0], [-10.03, 12.035, 0.0], [-2.006, 8.024, 0.0], [-6.018, 8.024, 0.0], [2.006, 4.012, 0.0], [-2.006, 4.012, 0.0], [-6.018, 10.03, 1.552], [-6.018, 14.041, 1.552], [-2.006, 6.018, 1.552], [-2.006, 10.03, 1.552], [-10.03, 14.041, 1.552], [2.006, 6.018, 1.552], [-4.012, 10.03, 3.104], [-8.024, 10.03, 3.104], [0.0, 6.018, 3.104], [-4.012, 6.018, 3.104], [-8.024, 14.041, 3.104], [0.0, 2.006, 3.104], [-4.012, 12.035, 4.398], [-8.024, 12.035, 4.398], [0.0, 8.024, 4.398], [-4.012, 8.024, 4.398], [0.0, 0.0, 4.398], [0.0, 4.012, 4.398], [-6.01, 12.092, 5.699], [-10.012, 11.996, 5.696], [-2.008, 7.976, 5.709], [-6.018, 8.074, 5.706], [2.008, 3.973, 5.709], [-2.026, 3.984, 5.675], [-2.027, 10.034, 7.173], [1.902, 6.002, 7.235], [-1.963, 5.938, 7.266], [-6.005, 10.112, 7.247], [-9.885, 13.977, 7.258], [-6.113, 14.057, 7.332], [0.009, 1.919, 8.567], [-4.045, 5.935, 8.727], [-3.978, 10.169, 8.801], [-8.028, 10.237, 8.809], [-0.04, 5.761, 8.918], [-8.013, 14.093, 9.022], [-4.034, 8.024, 9.842], [-0.188, 7.878, 9.944], [-7.843, 8.307, 10.046], [3.228, 4.705, 10.382], [0.408, 3.472, 10.246], [-7.776, 12.05, 10.344], [-2.162, 7.956, 11.386], [-5.872, 8.122, 11.366], [-2.66, 3.908, 11.731], [-5.71, 12.234, 11.568], [-6.816, 14.8, 11.537], [1.996, 3.641, 12.107], [-0.331, 5.632, 12.215], [-3.889, 10.192, 12.052], [-0.958, 2.422, 12.154], [-4.181, 6.015, 12.22], [1.197, 1.467, 12.169], [-8.382, 11.841, 12.786], [-6.312, 11.233, 13.678], [-10.48, 12.065, 14.137], [-2.814, 3.565, 14.607], [-2.192, 8.063, 14.595], [-5.621, 8.558, 14.428], [-8.844, 9.442, 14.289], [2.391, 4.866, 14.602], [0.386, 2.91, 14.607], [-8.479, 14.231, 14.354], [-3.596, 10.602, 14.653], [-0.811, 5.57, 14.892], [-4.213, 6.08, 14.878], [-6.587, 13.901, 16.695], [-7.235, 9.16, 16.815], [2.108, 2.51, 16.932], [-0.56, 7.826, 17.156], [-1.222, 3.15, 17.173], [-3.884, 8.482, 17.014], [-8.57, 11.861, 16.71], [-5.278, 11.171, 16.821], [0.114, 0.53, 16.91], [-2.555, 5.788, 17.227], [0.806, 5.158, 17.187], [-5.918, 6.496, 17.101], [-6.85, 11.601, 19.291], [-3.56, 10.924, 19.427], [-10.197, 12.215, 19.273], [-0.94, 5.449, 19.65], [2.405, 4.829, 19.576], [-4.288, 6.185, 19.598], [-8.849, 9.609, 19.198], [-5.498, 8.892, 19.461], [-8.182, 14.223, 19.167], [-2.964, 3.484, 19.703], [0.484, 2.717, 19.717], [-2.249, 8.199, 19.491]]}}, {"contact_face": "(100)", "contact_strains_percent": [5.1, 5.1], "area_angstrom2": 64.4, "formula": "Al16In16Ir19P38Y25", "electron_barrier_eV": 0.66, "hole_barrier_eV": 1.57, "interface_energy_J_per_m2": -0.61, "rough_electron_barriers_at_the_semiconductors_upper_and_lower_faces_from_the_field_in_its_middle_eV": [0.4, 0.93], "k_mesh": [4, 4, 1], "largest_force_eV_per_angstrom": 0.063, "relaxation_settled": true, "thickest_mixed_layer_angstrom": 4.0, "contact_atoms": 44, "contact_atoms_over_3.6_angstrom_from_the_semiconductors": 19, "structure_from_the_learned_potential": {"lattice_angstrom": [[8.024, 0.0, 0.0], [0.0, 8.024, 0.0], [-2.91, 3.67, 39.819]], "species": ["Y", "Y", "Y", "Y", "Y", "Ir", "Ir", "Ir", "Ir", "P", "P", "P", "Y", "Y", "Y", "Y", "P", "P", "In", "In", "In", "In", "P", "P", "P", "P", "Al", "Al", "Al", "Al", "P", "P", "P", "P", "In", "In", "In", "In", "P", "P", "P", "P", "Al", "Al", "Al", "Al", "P", "P", "P", "P", "In", "In", "In", "In", "P", "P", "P", "P", "Al", "Al", "Al", "Al", "P", "P", "P", "P", "In", "In", "In", "In", "P", "P", "P", "P", "Al", "Al", "Al", "Al", "Y", "P", "P", "P", "P", "Y", "Y", "Y", "Y", "Y", "Ir", "P", "Ir", "Ir", "Ir", "Ir", "Y", "Y", "Y", "Y", "Y", "Ir", "Ir", "Ir", "Ir", "Ir", "Y", "Y", "Y", "Y", "Y", "Ir", "Ir", "Ir", "Ir", "Ir"], "cartesian_positions_angstrom": [[5.885, 4.614, -16.477], [7.712, 1.268, -16.047], [1.259, 6.197, -16.011], [4.38, 7.879, -15.967], [2.809, 2.903, -15.93], [5.567, 2.462, -14.686], [0.172, 3.928, -14.688], [6.639, 6.502, -14.62], [2.007, 0.356, -14.188], [5.938, 0.389, -13.572], [2.125, 4.33, -13.52], [6.177, 4.373, -13.53], [4.09, 6.3, -12.868], [3.878, 2.085, -12.623], [8.009, 2.073, -12.602], [0.18, 6.08, -12.448], [2.051, 0.066, -11.733], [2.02, 4.016, -11.259], [5.988, 1.868, -10.075], [5.957, 6.472, -10.066], [2.09, 6.16, -9.696], [2.002, 1.84, -9.675], [7.945, 6.04, -8.368], [7.918, 1.984, -8.304], [4.096, 1.985, -8.281], [4.137, 6.039, -8.258], [8.015, 4.025, -7.035], [8.008, 8.009, -6.99], [4.025, 4.007, -6.991], [4.029, 8.028, -6.944], [6.03, -0.001, -5.678], [6.031, 4.013, -5.71], [1.998, -0.001, -5.707], [2.0, 4.016, -5.73], [6.018, 6.018, -4.14], [6.018, 2.006, -4.14], [2.006, 6.018, -4.14], [2.006, 2.006, -4.14], [0.0, 6.018, -2.588], [0.0, 2.006, -2.588], [4.012, 6.018, -2.588], [4.012, 2.006, -2.588], [0.0, 0.0, -1.294], [8.024, 4.012, -1.294], [4.012, 8.024, -1.294], [4.012, 4.012, -1.294], [6.018, 0.0, 0.0], [6.018, 4.012, 0.0], [2.006, 0.0, 0.0], [2.006, 4.012, 0.0], [6.018, 6.018, 1.552], [6.018, 2.006, 1.552], [2.006, 6.018, 1.552], [2.006, 2.006, 1.552], [0.0, 6.018, 3.104], [0.0, 2.006, 3.104], [4.012, 6.018, 3.104], [4.012, 2.006, 3.104], [0.0, 0.0, 4.398], [8.024, 4.012, 4.398], [4.012, 8.024, 4.398], [4.012, 4.012, 4.398], [6.012, 0.003, 5.693], [6.017, 4.05, 5.703], [2.014, -0.052, 5.719], [2.006, 3.992, 5.705], [6.035, 2.027, 7.196], [2.011, 1.968, 7.217], [5.96, 6.053, 7.262], [2.014, 5.968, 7.288], [7.995, 6.074, 8.761], [4.05, 1.907, 8.832], [3.993, 5.852, 8.885], [8.015, 2.045, 8.857], [7.362, 4.18, 10.051], [4.861, 3.906, 10.113], [4.094, 7.856, 10.148], [7.939, 7.986, 10.17], [2.047, 2.646, 10.74], [1.98, 0.011, 11.448], [6.036, 7.817, 11.614], [0.279, 4.203, 12.228], [4.12, 3.305, 12.338], [5.842, 5.302, 13.324], [3.964, 0.705, 13.352], [7.086, 1.904, 13.581], [0.815, 6.884, 13.909], [2.1, 3.532, 14.269], [4.95, 3.013, 14.765], [3.793, 6.488, 14.779], [5.956, 7.535, 15.298], [7.479, 4.34, 15.579], [0.752, 1.098, 15.596], [2.087, 5.638, 16.028], [4.827, 4.956, 17.022], [3.141, 0.283, 16.937], [6.337, 1.823, 17.065], [7.836, 6.676, 17.279], [1.419, 3.302, 17.448], [5.468, 7.436, 18.799], [2.307, 5.79, 18.871], [7.113, 4.21, 18.944], [3.966, 2.605, 18.823], [0.693, 0.939, 18.86], [3.119, 0.169, 20.258], [7.941, 6.598, 20.551], [4.708, 5.037, 20.437], [1.533, 3.391, 20.59], [6.3, 1.792, 20.454], [5.522, 7.411, 22.123], [2.319, 5.753, 22.12], [7.162, 4.227, 22.223], [3.96, 2.658, 22.106], [0.565, 1.014, 22.086]]}, "structure_relaxed_in_r2scan": {"lattice_angstrom": [[8.024, 0.0, 0.0], [0.0, 8.024, 0.0], [-2.977, 3.649, 39.787]], "species": ["Y", "Y", "Y", "Y", "Y", "Ir", "Ir", "Ir", "Ir", "P", "P", "P", "Y", "Y", "Y", "Y", "P", "P", "In", "In", "In", "In", "P", "P", "P", "P", "Al", "Al", "Al", "Al", "P", "P", "P", "P", "In", "In", "In", "In", "P", "P", "P", "P", "Al", "Al", "Al", "Al", "P", "P", "P", "P", "In", "In", "In", "In", "P", "P", "P", "P", "Al", "Al", "Al", "Al", "P", "P", "P", "P", "In", "In", "In", "In", "P", "P", "P", "P", "Al", "Al", "Al", "Al", "Y", "P", "P", "P", "P", "Y", "Y", "Y", "Y", "Y", "Ir", "P", "Ir", "Ir", "Ir", "Ir", "Y", "Y", "Y", "Y", "Y", "Ir", "Ir", "Ir", "Ir", "Ir", "Y", "Y", "Y", "Y", "Y", "Ir", "Ir", "Ir", "Ir", "Ir"], "cartesian_positions_angstrom": [[5.898, 4.633, -16.45], [7.735, 1.276, -16.034], [1.259, 6.219, -15.974], [4.366, 7.919, -15.913], [2.828, 2.957, -15.864], [5.623, 2.43, -14.687], [0.194, 3.929, -14.668], [6.668, 6.474, -14.583], [2.001, 0.522, -14.236], [5.935, 0.36, -13.577], [2.12, 4.378, -13.483], [6.113, 4.374, -13.572], [4.135, 6.277, -12.774], [3.912, 2.123, -12.612], [7.932, 2.132, -12.543], [0.121, 6.054, -12.362], [2.031, 0.07, -11.813], [1.964, 3.986, -11.252], [5.973, 1.717, -10.028], [5.954, 6.486, -10.017], [2.09, 6.15, -9.706], [1.999, 1.802, -9.715], [7.951, 6.037, -8.369], [7.929, 1.972, -8.319], [4.071, 1.972, -8.284], [4.118, 6.042, -8.252], [8.019, 4.015, -7.056], [8.011, 8.007, -7.004], [4.014, 4.0, -7.006], [4.017, 8.028, -6.947], [6.028, -0.002, -5.669], [6.027, 4.01, -5.705], [1.99, -0.002, -5.684], [1.994, 4.014, -5.713], [6.018, 6.018, -4.14], [6.018, 2.006, -4.14], [2.006, 6.018, -4.14], [2.006, 2.006, -4.14], [0.0, 6.018, -2.588], [0.0, 2.006, -2.588], [4.012, 6.018, -2.588], [4.012, 2.006, -2.588], [0.0, 0.0, -1.294], [8.024, 4.012, -1.294], [4.012, 8.024, -1.294], [4.012, 4.012, -1.294], [6.018, 0.0, 0.0], [6.018, 4.012, 0.0], [2.006, 0.0, 0.0], [2.006, 4.012, 0.0], [6.018, 6.018, 1.552], [6.018, 2.006, 1.552], [2.006, 6.018, 1.552], [2.006, 2.006, 1.552], [0.0, 6.018, 3.104], [0.0, 2.006, 3.104], [4.012, 6.018, 3.104], [4.012, 2.006, 3.104], [0.0, 0.0, 4.398], [8.024, 4.012, 4.398], [4.012, 8.024, 4.398], [4.012, 4.012, 4.398], [6.013, -0.004, 5.686], [6.019, 4.041, 5.708], [2.015, -0.038, 5.722], [2.009, 4.001, 5.704], [6.059, 2.008, 7.205], [2.032, 1.986, 7.237], [5.969, 6.052, 7.277], [2.031, 5.974, 7.297], [8.011, 6.081, 8.761], [4.081, 1.934, 8.828], [4.004, 5.858, 8.898], [8.028, 2.048, 8.86], [7.401, 4.179, 10.058], [4.876, 3.903, 10.152], [4.106, 7.882, 10.141], [7.983, 7.987, 10.173], [2.075, 2.692, 10.743], [2.008, 0.04, 11.452], [6.065, 7.848, 11.565], [0.322, 4.245, 12.205], [4.134, 3.352, 12.37], [5.93, 5.364, 13.373], [4.051, 0.69, 13.342], [7.124, 1.937, 13.606], [0.956, 6.931, 13.964], [2.11, 3.558, 14.281], [4.958, 3.011, 14.694], [3.784, 6.501, 14.788], [5.933, 7.533, 15.359], [7.429, 4.293, 15.682], [0.742, 1.117, 15.648], [2.111, 5.611, 16.093], [4.812, 4.95, 17.0], [3.141, 0.312, 16.901], [6.306, 1.833, 17.087], [7.832, 6.672, 17.303], [1.4, 3.281, 17.468], [5.456, 7.446, 18.806], [2.194, 5.768, 18.931], [7.066, 4.2, 18.94], [3.927, 2.598, 18.853], [0.612, 0.96, 18.909], [3.076, 0.166, 20.23], [7.872, 6.601, 20.577], [4.659, 5.041, 20.412], [1.49, 3.387, 20.609], [6.245, 1.799, 20.461], [5.454, 7.405, 22.1], [2.27, 5.756, 22.109], [7.112, 4.227, 22.183], [3.945, 2.64, 22.101], [0.494, 1.038, 22.091]]}}], "notes_on_the_results": {"notes": ["in cells 1, 2, 3 and 4 the two interfaces together are rich in the semiconductor's anions, as the search could choose among a face's endings and add atoms; a real contact with fewer to draw on could have another barrier", "in all of its cells the two crystals have mixed, so the interface isn't abrupt: the barrier there is that of the mixed layer found, and not of the contact's own crystal and face, and the interface energy includes the heat of that reaction, as far as this thin cell and short search let it go", "the search could add or remove atoms at the chemical potentials given, as if from a reservoir, and the interface energy includes what that gained; had the two crystals been their only source, with pure elements left over or the alloy's proportions shifted, the same cells would give 0.25 J/m², or less if those elements reacted in turn", "along (001) this ordered alloy is a stack of pure planes, and the search tried only three of each face's four endings, so which parent compound's layer meets the contact, and a surplus of up to a plane, may come from that limit or from only a slight preference"]}, "run_times": ["structure search with the learned potential PET-MAD, 5 runs (114 to 167 atoms): 521 to 933 s each on 16 vCPUs (AMD EPYC, Intel Xeon).", "r²SCAN relaxation in our DFT code, 4 runs (114 to 167 atoms): 228 to 581 s each on 16 vCPUs (AMD EPYC, Intel Xeon).", "r²SCAN single point in our DFT code (167 atoms): 1,526 s on 16 vCPUs (Intel Xeon).", "r²SCAN single point in our DFT code, 3 runs (114 to 166 atoms): 133 to 232 s each on 16 vCPUs (AMD EPYC)."]}